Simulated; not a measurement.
{"formula": "CaNiCuAl", "space_group": "R3m", "property": "relaxed structure and formation energy", "method": {"name": "r²SCAN", "program": "dft", "known_error": "On alloys and other crystals with few anions or none in our tests, it missed measured formation enthalpies by 0.05 eV per atom and volumes by 1.5% on average. Its competing phases and elements may have used any of our builds. Put on one zero, their energies agreed within 0.13 meV per atom in nine of ten, but about one magnetic run in fifty ended in another state."}, "notes": ["A learned potential took the relaxation's first steps, and DFT finished it. No distortion of lower symmetry was looked for, except any that an order of spins or orbitals brings, so the crystal may be unstable against one.", "The hull is built from a list of measured and predicted phases of these elements, in the same method. Most of those were relaxed by a learned potential and then loosely by DFT, which in a few left the potential's cell as it was.", "In our tests the cohesive energies of 22 transition metals missed by 0.4 eV per atom on average, and a compound carries its elements' errors in proportion.", "The states at the Fermi level are averaged over about 0.1 eV.", "Our list of phases has no other structure of this formula, so none was compared."], "values": {"formation_energy_eV_per_atom": -0.322, "energy_above_hull_meV_per_atom": 70, "cohesive_energy_eV_per_atom": 3.88, "band_gap_eV": 0.0, "states_at_fermi_level_per_eV_per_atom": 0.52, "unenhanced_sommerfeld_coefficient_mJ_per_K2_per_mol_of_atoms": 1.22, "density_g_per_cm3": 4.22, "volume_Å3_per_atom": 18.61, "magnetic_order": "none", "dimensions_of_bonding": 3, "is_polar": true, "nearest_neighbours_Å": {"Ni–Al": 2.42, "Cu–Al": 2.45, "Ca–Ni": 2.79}, "neighbours": {"Ca": "4 Ni (1 at 2.79 and 3 at 3.23 Å), 4 Cu (1 at 2.83 and 3 at 3.21 Å) and 6 Al (3 at 3.39 and 3 at 3.52 Å)", "Ni": "3 Al at 2.42 Å, 3 Cu at 2.50 Å and 4 Ca (1 at 2.79 and 3 at 3.23 Å)", "Cu": "3 Al at 2.45 Å, 3 Ni at 2.50 Å and 4 Ca (1 at 2.83 and 3 at 3.21 Å)", "Al": "3 Ni at 2.42 Å, 3 Cu at 2.45 Å and 6 Ca (3 at 3.39 and 3 at 3.52 Å) [distorted icosahedron]"}, "lowest_mixture_of_other_formulas": [{"formula": "NiAl", "space_group": "Pm-3m", "share_of_atoms": 0.5, "formation_energy_eV_per_atom": -0.676, "structure_is_from": "the Materials Project"}, {"formula": "CaCu", "space_group": "P2_1/m", "share_of_atoms": 0.5, "formation_energy_eV_per_atom": -0.108, "structure_is_from": "the Materials Project"}], "energy_above_that_mixture_meV_per_atom": 70}, "structure": {"cell": {"a": 4.166, "c": 14.863}, "sites": [["Ca", "3a", 0, 0, 0], ["Ni", "3a", 0, 0, 0.188], ["Cu", "3a", 0, 0, 0.8093], ["Al", "3a", 0, 0, 0.506]], "relaxed_in": "r²SCAN", "before_relaxation": {"source": "a calculated one from the Alexandria database", "space_group": "R3m", "cell": {"a": 4.193, "c": 14.908}, "sites": [["Ca", "3a", 0, 0, 0], ["Ni", "3a", 0, 0, 0.1904], ["Cu", "3a", 0, 0, 0.8068], ["Al", "3a", 0, 0, 0.507]]}}, "notes_on_the_results": {"notes": ["The formation energy is relative to fcc Ca, ferromagnetic fcc Ni, fcc Cu and fcc Al.", "No lower state came from starting with parallel or opposed spins."]}, "run_times": {"relaxation_and_ground_state": ["The learned potential PET-OMat, first guess at the structure, which DFT may not use (4 atoms): 8 s on 4 vCPUs (AMD EPYC).", "r²SCAN single point, 7 runs: from 7 s (4 atoms, 500 k-points, light settings) to 29 s (8 atoms, 392 k-points, spin-polarised, light settings) on 4 vCPUs, summing to 82 s.", "r²SCAN single point, 2 runs (8 atoms, spin-polarised, light settings): 15 s (250 k-points) and 25 s (392 k-points) on 16 vCPUs.", "r²SCAN relaxation (4 atoms, 675 k-points, 5 steps): 14 s on 4 vCPUs (AMD EPYC).", "r²SCAN relaxation (4 atoms, 3,125 k-points, 4 steps): 7 s on 16 vCPUs (AMD EPYC).", "r²SCAN single point with band energies (4 atoms, 675 k-points, bands at 317 k-points): 17 s on 4 vCPUs (AMD EPYC).", "Together these used 21 vCPU-minutes."]}}